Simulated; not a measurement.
{"material": "amorphous Al₀.₈Ba₀.₂O₁.₄ on 4H-SiC", "family": "amorphous insulators on GaN and silicon carbide", "design": {"channel": "4H-SiC", "host": "Al", "guest": "Ba", "share": 0.2, "nitrogen": 0}, "what": "one periodic stack of amorphous Al₀.₈Ba₀.₂O₁.₄ and 4H-SiC(0001), with two interfaces", "formula": "Al36Ba9C120H24O75Si120", "method": "Quenched from the melt with the learned potential PET-MAD, and partly relaxed in r²SCAN with the channel's inner planes held. The barriers use this stack's line-up, HSE06 edges for the channel, and dielectric-dependent PBE0 edges for the vibrating glass. The channel is two mirrored halves, whose backs are capped with hydrogen and face each other across a gap.", "check_against_measurements": {"summary": "Barriers for holes were compared with 18 photoemission values from three groups, mostly of simple oxides on GaN. A change of insulator within one group's values was 0.63 eV off, against 1.03 eV for predicting no change, but among the metal oxides alone it was hardly better than predicting no change. Barriers for electrons failed the same check (1.6 eV off, no better than no change), and oxynitrides, the interface's own dipole and the other properties are unchecked.", "properties": {"barrier for holes": {"bar": "missed, with an error in a change of 0.63 eV, where 0.5 was allowed and predicting no change gives 1.03", "least_change_taken_as_resolved": "0.65 eV"}}, "failed": {"barrier for electrons": "an error in a change of 1.63 eV, against a bar of 0.50 and 1.60 for predicting no change"}}, "known_limit": "Against 12 measured cases on GaN and SiC, ten of this method's conduction edges were within about 0.8 eV, as often high as low. MgO's was about 3 eV too low, and that of an oxide of Al and Ti 1.5 eV too high. So a change in the barrier for electrons between insulators was no better than predicting none.", "caveats": ["By our own rule, a cell is partly crystallised if its cations' strongest Bragg peak is over half a perfect crystal's. Glassy ones have 0.15 to 0.4 of it, and some lie between.", "The hybrid's gaps of these glasses can miss those of real films by about 2 eV either way. Silica's is 9.9 eV against a measured 8.9 (Afanas'ev and Stesmans, 2000), and MgO's barriers on GaN are 2.3 eV for holes and 0.1 for electrons, against a measured 1.2 and 2.8 (Supardan and colleagues, 2019)."], "against_photoemission": "This very pair wasn't compared. In the check's Al₂O₃ on 4H-SiC, the insulator's conduction edge over the channel's valence edge is 0.82 eV below one group's measured value, and the barrier for holes is 0.71 eV above one group's measured value. This design may miss by another amount.", "quench_ps": 13.8, "partly_crystallised": false, "strongest_bragg_peak_of_the_cations": 0.183, "barriers_ev": {"electrons": 1.237, "holes": 2.56}, "r2scan_gap_at_one_k_point_ev": 2.596, "largest_force_left_ev_angstrom": 0.044, "structure_from_learned_potential": {"lattice_angstrom": [[9.228, 5.328, 0.0], [-9.228, 5.328, 0.0], [0.0, 0.0, 47.17]], "sites_fractional": [["Si", 0.0002, 0.5027, 0.5804], ["Si", 0.1702, 0.8383, 0.5828], ["Si", 0.0, 0.0035, 0.5821], ["Si", 0.1723, 0.3378, 0.5804], ["Si", 0.3366, 0.6704, 0.5823], ["Si", 0.3348, 0.17, 0.5794], ["Si", 0.4981, 0.5003, 0.5809], ["Si", 0.6663, 0.8378, 0.5824], ["Si", 0.5021, 0.0044, 0.5804], ["Si", 0.6667, 0.333, 0.5801], ["Si", 0.8322, 0.666, 0.5823], ["Si", 0.836, 0.1697, 0.58], ["C", 0.1692, 0.6708, 0.569], ["C", 0.3336, 0.0024, 0.5674], ["C", 0.167, 0.1684, 0.5675], ["C", 0.3341, 0.5039, 0.5674], ["C", 0.5007, 0.8361, 0.568], ["C", 0.5011, 0.335, 0.5671], ["C", 0.667, 0.6693, 0.5691], ["C", 0.8338, 0.0009, 0.5678], ["C", 0.669, 0.1683, 0.5672], ["C", 0.8331, 0.5018, 0.5671], ["C", 0.0007, 0.8353, 0.5698], ["C", 0.0043, 0.3369, 0.5677], ["Si", 0.1674, 0.6678, 0.5282], ["Si", 0.333, 1.0, 0.5275], ["Si", 0.1663, 0.1667, 0.5274], ["Si", 0.3332, 0.5008, 0.5275], ["Si", 0.5001, 0.8335, 0.5279], ["Si", 0.5003, 0.3337, 0.5273], ["Si", 0.6668, 0.6672, 0.5283], ["Si", 0.8331, 0.9996, 0.5278], ["Si", 0.6671, 0.1668, 0.5273], ["Si", 0.8331, 0.5005, 0.5275], ["Si", 0.0, 0.8336, 0.5285], ["Si", 0.001, 0.3341, 0.5275], ["C", 0.1667, 0.5, 0.5144], ["C", 0.3333, 0.8333, 0.5144], ["C", 0.1667, 1.0, 0.5144], ["C", 0.3333, 0.3333, 0.5144], ["C", 0.5, 0.6667, 0.5144], ["C", 0.5, 0.1667, 0.5144], ["C", 0.6667, 0.5, 0.5144], ["C", 0.8333, 0.8333, 0.5144], ["C", 0.6667, 1.0, 0.5144], ["C", 0.8333, 0.3333, 0.5144], ["C", 0.0, 0.6667, 0.5144], ["C", 0.0, 0.1667, 0.5144], ["Si", 0.1667, 0.5, 0.4742], ["Si", 0.3333, 0.8333, 0.4742], ["Si", 0.1667, 1.0, 0.4742], ["Si", 0.3333, 0.3333, 0.4742], ["Si", 0.5, 0.6667, 0.4742], ["Si", 0.5, 0.1667, 0.4742], ["Si", 0.6667, 0.5, 0.4742], ["Si", 0.8333, 0.8333, 0.4742], ["Si", 0.6667, 1.0, 0.4742], ["Si", 0.8333, 0.3333, 0.4742], ["Si", 0.0, 0.6667, 0.4742], ["Si", 0.0, 0.1667, 0.4742], ["C", 0.1667, 0.6667, 0.4608], ["C", 0.3333, 0.0, 0.4608], ["C", 0.1667, 0.1667, 0.4608], ["C", 0.3333, 0.5, 0.4608], ["C", 0.5, 0.8333, 0.4608], ["C", 0.5, 0.3333, 0.4608], ["C", 0.6667, 0.6667, 0.4608], ["C", 0.8333, 0.0, 0.4608], ["C", 0.6667, 0.1667, 0.4608], ["C", 0.8333, 0.5, 0.4608], ["C", 0.0, 0.8333, 0.4608], ["C", 0.0, 0.3333, 0.4608], ["Si", 0.1667, 0.6667, 0.4208], ["Si", 0.3333, 0.0, 0.4208], ["Si", 0.1667, 0.1667, 0.4208], ["Si", 0.3333, 0.5, 0.4208], ["Si", 0.5, 0.8333, 0.4208], ["Si", 0.5, 0.3333, 0.4208], ["Si", 0.6667, 0.6667, 0.4208], ["Si", 0.8333, 0.0, 0.4208], ["Si", 0.6667, 0.1667, 0.4208], ["Si", 0.8333, 0.5, 0.4208], ["Si", 0.0, 0.8333, 0.4208], ["Si", 0.0, 0.3333, 0.4208], ["C", 1.0, 0.5, 0.4076], ["C", 0.1667, 0.8333, 0.4076], ["C", 0.0, 0.0, 0.4076], ["C", 0.1667, 0.3333, 0.4076], ["C", 0.3333, 0.6667, 0.4076], ["C", 0.3333, 0.1667, 0.4076], ["C", 0.5, 0.5, 0.4076], ["C", 0.6667, 0.8333, 0.4076], ["C", 0.5, 1.0, 0.4076], ["C", 0.6667, 0.3333, 0.4076], ["C", 0.8333, 0.6667, 0.4076], ["C", 0.8333, 0.1667, 0.4076], ["Si", 1.0, 0.5, 0.3674], ["Si", 0.1667, 0.8333, 0.3674], ["Si", 0.0, 0.0, 0.3674], ["Si", 0.1667, 0.3333, 0.3674], ["Si", 0.3333, 0.6667, 0.3674], ["Si", 0.3333, 0.1667, 0.3674], ["Si", 0.5, 0.5, 0.3674], ["Si", 0.6667, 0.8333, 0.3674], ["Si", 0.5, 1.0, 0.3674], ["Si", 0.6667, 0.3333, 0.3674], ["Si", 0.8333, 0.6667, 0.3674], ["Si", 0.8333, 0.1667, 0.3674], ["C", 0.1667, 0.6667, 0.3541], ["C", 0.3333, 0.0, 0.3541], ["C", 0.1667, 0.1667, 0.3541], ["C", 0.3333, 0.5, 0.3541], ["C", 0.5, 0.8333, 0.3541], ["C", 0.5, 0.3333, 0.3541], ["C", 0.6667, 0.6667, 0.3541], ["C", 0.8333, 0.0, 0.3541], ["C", 0.6667, 0.1667, 0.3541], ["C", 0.8333, 0.5, 0.3541], ["C", 0.0, 0.8333, 0.3541], ["C", 0.0, 0.3333, 0.3541], ["H", 0.1667, 0.6667, 0.3314], ["H", 0.3333, 0.0, 0.3314], ["H", 0.1667, 0.1667, 0.3314], ["H", 0.3333, 0.5, 0.3314], ["H", 0.5, 0.8333, 0.3314], ["H", 0.5, 0.3333, 0.3314], ["H", 0.6667, 0.6667, 0.3314], ["H", 0.8333, 0.0, 0.3314], ["H", 0.6667, 0.1667, 0.3314], ["H", 0.8333, 0.5, 0.3314], ["H", 0.0, 0.8333, 0.3314], ["H", 0.0, 0.3333, 0.3314], ["Si", 0.9979, 0.5015, 0.9996], ["Si", 0.1642, 0.834, 0.0018], ["Si", 0.001, 0.001, 0.002], ["Si", 0.1669, 0.3344, 0.9997], ["Si", 0.3302, 0.668, 0.0], ["Si", 0.3356, 0.1675, 0.9993], ["Si", 0.499, 0.5012, 0.9966], ["Si", 0.6644, 0.8302, 0.0007], ["Si", 0.5016, 0.0009, 0.0017], ["Si", 0.6649, 0.3337, 0.9999], ["Si", 0.8304, 0.6675, 0.0004], ["Si", 0.8352, 0.166, 0.0011], ["C", 0.1642, 0.6671, 0.0139], ["C", 0.3336, 0.9998, 0.0133], ["C", 0.1685, 0.1677, 0.0131], ["C", 0.3326, 0.5016, 0.0122], ["C", 0.4986, 0.833, 0.0136], ["C", 0.4993, 0.3348, 0.0128], ["C", 0.6643, 0.6654, 0.0132], ["C", 0.8331, 0.9991, 0.0139], ["C", 0.6689, 0.1679, 0.0136], ["C", 0.8314, 0.5002, 0.0128], ["C", 0.9988, 0.8344, 0.0142], ["C", 0.9992, 0.3345, 0.0128], ["Si", 0.1662, 0.6665, 0.0537], ["Si", 0.3335, 0.0001, 0.0536], ["Si", 0.1676, 0.1673, 0.0534], ["Si", 0.3335, 0.5002, 0.0527], ["Si", 0.4995, 0.8329, 0.0537], ["Si", 0.4998, 0.3342, 0.0528], ["Si", 0.6657, 0.6658, 0.0531], ["Si", 0.8332, 0.9997, 0.0539], ["Si", 0.6673, 0.1672, 0.0537], ["Si", 0.8326, 0.4998, 0.0532], ["Si", 0.9996, 0.8334, 0.054], ["Si", 0.9999, 0.3338, 0.0533], ["C", 0.1667, 0.5, 0.0666], ["C", 0.3333, 0.8333, 0.0666], ["C", 0.1667, 1.0, 0.0666], ["C", 0.3333, 0.3333, 0.0666], ["C", 0.5, 0.6667, 0.0666], ["C", 0.5, 0.1667, 0.0666], ["C", 0.6667, 0.5, 0.0666], ["C", 0.8333, 0.8333, 0.0666], ["C", 0.6667, 1.0, 0.0666], ["C", 0.8333, 0.3333, 0.0666], ["C", 0.0, 0.6667, 0.0666], ["C", 0.0, 0.1667, 0.0666], ["Si", 0.1667, 0.5, 0.1068], ["Si", 0.3333, 0.8333, 0.1068], ["Si", 0.1667, 1.0, 0.1068], ["Si", 0.3333, 0.3333, 0.1068], ["Si", 0.5, 0.6667, 0.1068], ["Si", 0.5, 0.1667, 0.1068], ["Si", 0.6667, 0.5, 0.1068], ["Si", 0.8333, 0.8333, 0.1068], ["Si", 0.6667, 1.0, 0.1068], ["Si", 0.8333, 0.3333, 0.1068], ["Si", 0.0, 0.6667, 0.1068], ["Si", 0.0, 0.1667, 0.1068], ["C", 0.1667, 0.6667, 0.1201], ["C", 0.3333, 0.0, 0.1201], ["C", 0.1667, 0.1667, 0.1201], ["C", 0.3333, 0.5, 0.1201], ["C", 0.5, 0.8333, 0.1201], ["C", 0.5, 0.3333, 0.1201], ["C", 0.6667, 0.6667, 0.1201], ["C", 0.8333, 0.0, 0.1201], ["C", 0.6667, 0.1667, 0.1201], ["C", 0.8333, 0.5, 0.1201], ["C", 0.0, 0.8333, 0.1201], ["C", 0.0, 0.3333, 0.1201], ["Si", 0.1667, 0.6667, 0.1601], ["Si", 0.3333, 0.0, 0.1601], ["Si", 0.1667, 0.1667, 0.1601], ["Si", 0.3333, 0.5, 0.1601], ["Si", 0.5, 0.8333, 0.1601], ["Si", 0.5, 0.3333, 0.1601], ["Si", 0.6667, 0.6667, 0.1601], ["Si", 0.8333, 0.0, 0.1601], ["Si", 0.6667, 0.1667, 0.1601], ["Si", 0.8333, 0.5, 0.1601], ["Si", 0.0, 0.8333, 0.1601], ["Si", 0.0, 0.3333, 0.1601], ["C", 1.0, 0.5, 0.1734], ["C", 0.1667, 0.8333, 0.1734], ["C", 0.0, 0.0, 0.1734], ["C", 0.1667, 0.3333, 0.1734], ["C", 0.3333, 0.6667, 0.1734], ["C", 0.3333, 0.1667, 0.1734], ["C", 0.5, 0.5, 0.1734], ["C", 0.6667, 0.8333, 0.1734], ["C", 0.5, 1.0, 0.1734], ["C", 0.6667, 0.3333, 0.1734], ["C", 0.8333, 0.6667, 0.1734], ["C", 0.8333, 0.1667, 0.1734], ["Si", 1.0, 0.5, 0.2135], ["Si", 0.1667, 0.8333, 0.2135], ["Si", 0.0, 0.0, 0.2135], ["Si", 0.1667, 0.3333, 0.2135], ["Si", 0.3333, 0.6667, 0.2135], ["Si", 0.3333, 0.1667, 0.2135], ["Si", 0.5, 0.5, 0.2135], ["Si", 0.6667, 0.8333, 0.2135], ["Si", 0.5, 1.0, 0.2135], ["Si", 0.6667, 0.3333, 0.2135], ["Si", 0.8333, 0.6667, 0.2135], ["Si", 0.8333, 0.1667, 0.2135], ["C", 0.1667, 0.6667, 0.2269], ["C", 0.3333, 0.0, 0.2269], ["C", 0.1667, 0.1667, 0.2269], ["C", 0.3333, 0.5, 0.2269], ["C", 0.5, 0.8333, 0.2269], ["C", 0.5, 0.3333, 0.2269], ["C", 0.6667, 0.6667, 0.2269], ["C", 0.8333, 0.0, 0.2269], ["C", 0.6667, 0.1667, 0.2269], ["C", 0.8333, 0.5, 0.2269], ["C", 0.0, 0.8333, 0.2269], ["C", 0.0, 0.3333, 0.2269], ["H", 0.1667, 0.6667, 0.2496], ["H", 0.3333, 0.0, 0.2496], ["H", 0.1667, 0.1667, 0.2496], ["H", 0.3333, 0.5, 0.2496], ["H", 0.5, 0.8333, 0.2496], ["H", 0.5, 0.3333, 0.2496], ["H", 0.6667, 0.6667, 0.2496], ["H", 0.8333, 0.0, 0.2496], ["H", 0.6667, 0.1667, 0.2496], ["H", 0.8333, 0.5, 0.2496], ["H", 0.0, 0.8333, 0.2496], ["H", 0.0, 0.3333, 0.2496], ["O", 0.9872, 0.2413, 0.772], ["Al", 0.5553, 0.531, 0.6817], ["O", 0.3742, 0.4738, 0.8382], ["Al", 0.9906, 0.8371, 0.9501], ["O", 0.4935, 0.3694, 0.6621], ["O", 0.9703, 0.2008, 0.6652], ["O", 0.5869, 0.8499, 0.8355], ["O", 0.4409, 0.2355, 0.7161], ["O", 0.8436, 0.4529, 0.664], ["O", 0.8199, 0.2798, 0.8991], ["O", 0.3868, 0.0683, 0.6659], ["O", 0.0068, 0.5187, 0.965], ["O", 0.7378, 0.3425, 0.7207], ["O", 0.0025, 0.0, 0.9655], ["Al", 0.3556, 0.1852, 0.7863], ["O", 0.9648, 0.9681, 0.7635], ["O", 0.3496, 0.6818, 0.8705], ["Al", 0.3373, 0.5707, 0.7179], ["O", 0.6581, 0.8436, 0.6171], ["Al", 0.8642, 0.6999, 0.8424], ["O", 0.8445, 0.686, 0.9662], ["O", 0.5889, 0.4943, 0.7636], ["O", 0.0141, 0.6957, 0.8621], ["O", 0.9938, 0.7517, 0.8112], ["O", 0.0123, 0.1603, 0.9138], ["Al", 0.9682, 0.004, 0.7253], ["Al", 0.955, 0.238, 0.8889], ["O", 0.5147, 0.2074, 0.7661], ["O", 0.8768, 0.0583, 0.8159], ["Al", 0.3761, 0.209, 0.6811], ["O", 0.8532, 0.1774, 0.6144], ["O", 0.658, 0.8414, 0.9662], ["Al", 0.8149, 0.4972, 0.6985], ["Ba", 0.4865, 0.6662, 0.7926], ["O", 0.4667, 0.7631, 0.7215], ["O", 0.5011, 0.5109, 0.963], ["Al", 0.0963, 0.8029, 0.7195], ["O", 0.7941, 0.4159, 0.7932], ["O", 0.2011, 0.0451, 0.8002], ["Al", 0.4265, 0.8823, 0.6982], ["O", 0.9744, 0.7945, 0.9153], ["O", 0.6751, 0.335, 0.6147], ["O", 0.69, 0.9486, 0.7667], ["O", 0.5199, 0.0307, 0.8682], ["Ba", 0.8441, 0.8336, 0.6619], ["O", 0.1919, 0.8608, 0.6178], ["Al", 0.5741, 0.1967, 0.7309], ["Al", 0.6674, 0.994, 0.951], ["Al", 0.4195, 0.1116, 0.8828], ["O", 0.2504, 0.8245, 0.7031], ["O", 0.8306, 0.649, 0.6174], ["Al", 0.7707, 0.946, 0.8437], ["O", 0.0883, 0.2009, 0.7208], ["O", 0.548, 0.6638, 0.6634], ["O", 0.7282, 0.5957, 0.6935], ["O", 0.9859, 0.5028, 0.6148], ["O", 0.3152, 0.6805, 0.9653], ["O", 0.8093, 0.0868, 0.8691], ["Al", 0.6279, 0.3842, 0.7852], ["Ba", 0.4563, 0.6522, 0.9219], ["Al", 0.6432, 0.9225, 0.7312], ["O", 0.5231, 0.0196, 0.966], ["Al", 0.0053, 0.1819, 0.6302], ["Al", 0.6702, 0.0985, 0.8921], ["O", 0.8633, 0.8552, 0.8522], ["Al", 0.0636, 0.8912, 0.7829], ["Ba", 0.6941, 0.1566, 0.6585], ["O", 0.1447, 0.8242, 0.9661], ["O", 0.2992, 0.2786, 0.7624], ["O", 0.473, 0.4812, 0.6145], ["O", 0.2041, 0.4758, 0.6917], ["O", 0.9852, 0.618, 0.7116], ["Al", 0.1589, 0.6726, 0.9503], ["Al", 0.4366, 0.8507, 0.8514], ["O", 0.8376, 0.1428, 0.9649], ["Al", 0.1102, 0.7953, 0.8939], ["Al", 0.011, 0.1635, 0.9491], ["Al", 0.1265, 0.7153, 0.8307], ["O", 0.9993, 0.0224, 0.617], ["O", 0.1481, 0.3145, 0.9656], ["Al", 0.1493, 0.3026, 0.7534], ["O", 0.4967, 0.0175, 0.6148], ["O", 0.4721, 0.8646, 0.6639], ["Al", 0.3519, 0.3314, 0.6346], ["O", 0.1576, 0.6873, 0.9147], ["O", 0.0987, 0.3545, 0.8671], ["Ba", 0.0022, 0.5201, 0.7602], ["O", 0.5315, 0.1668, 0.9139], ["O", 0.245, 0.4953, 0.7502], ["O", 0.0381, 0.9173, 0.7057], ["O", 0.1102, 0.8108, 0.7565], ["Al", 0.5016, 0.167, 0.9496], ["O", 0.7958, 0.9561, 0.7122], ["O", 0.3472, 0.6738, 0.6171], ["Al", 0.4552, 0.379, 0.7397], ["Al", 0.8704, 0.0526, 0.7795], ["Ba", 0.795, 0.4883, 0.9205], ["Al", 0.5028, 0.7572, 0.6396], ["Al", 0.8232, 0.4872, 0.6292], ["O", 0.3042, 0.8503, 0.8298], ["Al", 0.3476, 0.018, 0.6307], ["O", 0.4427, 0.4862, 0.713], ["O", 0.4828, 0.3145, 0.8107], ["O", 0.2338, 0.235, 0.6669], ["Ba", 0.1453, 0.6358, 0.6592], ["Ba", 0.8795, 0.306, 0.8273], ["O", 0.5658, 0.035, 0.718], ["Al", 0.123, 0.2865, 0.6868], ["O", 0.3362, 0.1711, 0.6153], ["O", 0.4306, 0.2669, 0.8678], ["O", 0.2393, 0.9751, 0.8859], ["O", 0.6332, 0.9594, 0.9162], ["Al", 0.2422, 0.5174, 0.8515], ["O", 0.1775, 0.3231, 0.6164], ["O", 0.6896, 0.5452, 0.8443], ["O", 0.1348, 0.5536, 0.8256], ["Al", 0.5008, 0.4108, 0.8431], ["O", 0.3478, 0.1543, 0.9651], ["O", 0.6559, 0.3178, 0.9651], ["Ba", 0.1336, 0.1037, 0.8525]]}, "structure_after_r2scan": {"lattice_angstrom": [[9.228, 5.328, 0.0], [-9.228, 5.328, 0.0], [0.0, 0.0, 47.17]], "sites_fractional": [["Si", 0.0002, 0.5012, 0.5801], ["Si", 0.1691, 0.8358, 0.5824], ["Si", 0.9993, 0.0016, 0.5818], ["Si", 0.1712, 0.3357, 0.5803], ["Si", 0.3363, 0.6686, 0.5821], ["Si", 0.3342, 0.1681, 0.5791], ["Si", 0.4972, 0.4977, 0.5808], ["Si", 0.666, 0.8358, 0.5822], ["Si", 0.5016, 0.0028, 0.5802], ["Si", 0.6666, 0.3317, 0.5799], ["Si", 0.832, 0.6647, 0.582], ["Si", 0.8353, 0.168, 0.5799], ["C", 0.169, 0.6691, 0.5688], ["C", 0.3331, 0.0008, 0.5672], ["C", 0.1667, 0.1669, 0.5674], ["C", 0.3335, 0.5022, 0.5674], ["C", 0.5005, 0.835, 0.5679], ["C", 0.5008, 0.3334, 0.567], ["C", 0.6663, 0.6674, 0.5691], ["C", 0.8331, 0.9994, 0.5677], ["C", 0.6686, 0.1669, 0.5671], ["C", 0.8331, 0.5006, 0.5669], ["C", 0.0001, 0.8338, 0.5696], ["C", 0.0036, 0.3355, 0.5676], ["Si", 0.1674, 0.6674, 0.5282], ["Si", 0.3329, 0.9998, 0.5274], ["Si", 0.1663, 0.1665, 0.5275], ["Si", 0.333, 0.5005, 0.5276], ["Si", 0.5001, 0.8334, 0.5279], ["Si", 0.5003, 0.3334, 0.5273], ["Si", 0.6666, 0.6668, 0.5283], ["Si", 0.8329, 0.9992, 0.5278], ["Si", 0.667, 0.1665, 0.5274], ["Si", 0.833, 0.5003, 0.5274], ["Si", 0.9999, 0.8333, 0.5284], ["Si", 0.001, 0.3338, 0.5275], ["C", 0.1667, 0.5, 0.5144], ["C", 0.3333, 0.8333, 0.5144], ["C", 0.1667, 1.0, 0.5144], ["C", 0.3333, 0.3333, 0.5144], ["C", 0.5, 0.6667, 0.5144], ["C", 0.5, 0.1667, 0.5144], ["C", 0.6667, 0.5, 0.5144], ["C", 0.8333, 0.8333, 0.5144], ["C", 0.6667, 1.0, 0.5144], ["C", 0.8333, 0.3333, 0.5144], ["C", 0.0, 0.6667, 0.5144], ["C", 0.0, 0.1667, 0.5144], ["Si", 0.1667, 0.5, 0.4742], ["Si", 0.3333, 0.8333, 0.4742], ["Si", 0.1667, 1.0, 0.4742], ["Si", 0.3333, 0.3333, 0.4742], ["Si", 0.5, 0.6667, 0.4742], ["Si", 0.5, 0.1667, 0.4742], ["Si", 0.6667, 0.5, 0.4742], ["Si", 0.8333, 0.8333, 0.4742], ["Si", 0.6667, 1.0, 0.4742], ["Si", 0.8333, 0.3333, 0.4742], ["Si", 0.0, 0.6667, 0.4742], ["Si", 0.0, 0.1667, 0.4742], ["C", 0.1667, 0.6667, 0.4608], ["C", 0.3333, 0.0, 0.4608], ["C", 0.1667, 0.1667, 0.4608], ["C", 0.3333, 0.5, 0.4608], ["C", 0.5, 0.8333, 0.4608], ["C", 0.5, 0.3333, 0.4608], ["C", 0.6667, 0.6667, 0.4608], ["C", 0.8333, 0.0, 0.4608], ["C", 0.6667, 0.1667, 0.4608], ["C", 0.8333, 0.5, 0.4608], ["C", 0.0, 0.8333, 0.4608], ["C", 0.0, 0.3333, 0.4608], ["Si", 0.1667, 0.6667, 0.4208], ["Si", 0.3333, 0.0, 0.4208], ["Si", 0.1667, 0.1667, 0.4208], ["Si", 0.3333, 0.5, 0.4208], ["Si", 0.5, 0.8333, 0.4208], ["Si", 0.5, 0.3333, 0.4208], ["Si", 0.6667, 0.6667, 0.4208], ["Si", 0.8333, 0.0, 0.4208], ["Si", 0.6667, 0.1667, 0.4208], ["Si", 0.8333, 0.5, 0.4208], ["Si", 0.0, 0.8333, 0.4208], ["Si", 0.0, 0.3333, 0.4208], ["C", 1.0, 0.5, 0.4076], ["C", 0.1667, 0.8333, 0.4076], ["C", 0.0, 0.0, 0.4076], ["C", 0.1667, 0.3333, 0.4076], ["C", 0.3333, 0.6667, 0.4076], ["C", 0.3333, 0.1667, 0.4076], ["C", 0.5, 0.5, 0.4076], ["C", 0.6667, 0.8333, 0.4076], ["C", 0.5, 1.0, 0.4076], ["C", 0.6667, 0.3333, 0.4076], ["C", 0.8333, 0.6667, 0.4076], ["C", 0.8333, 0.1667, 0.4076], ["Si", 1.0, 0.5, 0.3674], ["Si", 0.1667, 0.8333, 0.3674], ["Si", 0.0, 0.0, 0.3674], ["Si", 0.1667, 0.3333, 0.3674], ["Si", 0.3333, 0.6667, 0.3674], ["Si", 0.3333, 0.1667, 0.3674], ["Si", 0.5, 0.5, 0.3674], ["Si", 0.6667, 0.8333, 0.3674], ["Si", 0.5, 1.0, 0.3674], ["Si", 0.6667, 0.3333, 0.3674], ["Si", 0.8333, 0.6667, 0.3674], ["Si", 0.8333, 0.1667, 0.3674], ["C", 0.1667, 0.6667, 0.3541], ["C", 0.3333, 0.0, 0.3541], ["C", 0.1667, 0.1667, 0.3541], ["C", 0.3333, 0.5, 0.3541], ["C", 0.5, 0.8333, 0.3541], ["C", 0.5, 0.3333, 0.3541], ["C", 0.6667, 0.6667, 0.3541], ["C", 0.8333, 0.0, 0.3541], ["C", 0.6667, 0.1667, 0.3541], ["C", 0.8333, 0.5, 0.3541], ["C", 0.0, 0.8333, 0.3541], ["C", 0.0, 0.3333, 0.3541], ["H", 0.1667, 0.6667, 0.3314], ["H", 0.3333, 0.0, 0.3314], ["H", 0.1667, 0.1667, 0.3314], ["H", 0.3333, 0.5, 0.3314], ["H", 0.5, 0.8333, 0.3314], ["H", 0.5, 0.3333, 0.3314], ["H", 0.6667, 0.6667, 0.3314], ["H", 0.8333, 0.0, 0.3314], ["H", 0.6667, 0.1667, 0.3314], ["H", 0.8333, 0.5, 0.3314], ["H", 0.0, 0.8333, 0.3314], ["H", 0.0, 0.3333, 0.3314], ["Si", 0.9977, 0.4998, 0.9997], ["Si", 0.1641, 0.8326, 0.0016], ["Si", 0.0004, 0.9993, 0.0019], ["Si", 0.1661, 0.3326, 0.9995], ["Si", 0.3305, 0.6667, 0.9999], ["Si", 0.335, 0.1663, 0.9992], ["Si", 0.4988, 0.5004, 0.9967], ["Si", 0.6642, 0.8293, 0.0007], ["Si", 0.5009, 0.9996, 0.0016], ["Si", 0.6642, 0.3322, 0.9997], ["Si", 0.83, 0.666, 0.0002], ["Si", 0.8347, 0.1649, 0.001], ["C", 0.1644, 0.6661, 0.0138], ["C", 0.3329, 0.9984, 0.0132], ["C", 0.168, 0.1662, 0.013], ["C", 0.332, 0.5001, 0.0121], ["C", 0.4982, 0.8319, 0.0135], ["C", 0.499, 0.3338, 0.0127], ["C", 0.6645, 0.6647, 0.0131], ["C", 0.8331, 0.9982, 0.0139], ["C", 0.6684, 0.1667, 0.0135], ["C", 0.831, 0.4988, 0.0126], ["C", 0.9987, 0.833, 0.014], ["C", 0.9988, 0.3333, 0.0129], ["Si", 0.1662, 0.6663, 0.0536], ["Si", 0.3333, 0.9997, 0.0535], ["Si", 0.1676, 0.167, 0.0533], ["Si", 0.3333, 0.4999, 0.0526], ["Si", 0.4993, 0.8326, 0.0535], ["Si", 0.4997, 0.334, 0.0527], ["Si", 0.6658, 0.6657, 0.053], ["Si", 0.8333, 0.9995, 0.0538], ["Si", 0.6673, 0.167, 0.0536], ["Si", 0.8324, 0.4995, 0.0531], ["Si", 0.9995, 0.8332, 0.0539], ["Si", 0.9997, 0.3335, 0.0532], ["C", 0.1667, 0.5, 0.0666], ["C", 0.3333, 0.8333, 0.0666], ["C", 0.1667, 1.0, 0.0666], ["C", 0.3333, 0.3333, 0.0666], ["C", 0.5, 0.6667, 0.0666], ["C", 0.5, 0.1667, 0.0666], ["C", 0.6667, 0.5, 0.0666], ["C", 0.8333, 0.8333, 0.0666], ["C", 0.6667, 1.0, 0.0666], ["C", 0.8333, 0.3333, 0.0666], ["C", 0.0, 0.6667, 0.0666], ["C", 0.0, 0.1667, 0.0666], ["Si", 0.1667, 0.5, 0.1068], ["Si", 0.3333, 0.8333, 0.1068], ["Si", 0.1667, 1.0, 0.1068], ["Si", 0.3333, 0.3333, 0.1068], ["Si", 0.5, 0.6667, 0.1068], ["Si", 0.5, 0.1667, 0.1068], ["Si", 0.6667, 0.5, 0.1068], ["Si", 0.8333, 0.8333, 0.1068], ["Si", 0.6667, 1.0, 0.1068], ["Si", 0.8333, 0.3333, 0.1068], ["Si", 0.0, 0.6667, 0.1068], ["Si", 0.0, 0.1667, 0.1068], ["C", 0.1667, 0.6667, 0.1201], ["C", 0.3333, 0.0, 0.1201], ["C", 0.1667, 0.1667, 0.1201], ["C", 0.3333, 0.5, 0.1201], ["C", 0.5, 0.8333, 0.1201], ["C", 0.5, 0.3333, 0.1201], ["C", 0.6667, 0.6667, 0.1201], ["C", 0.8333, 0.0, 0.1201], ["C", 0.6667, 0.1667, 0.1201], ["C", 0.8333, 0.5, 0.1201], ["C", 0.0, 0.8333, 0.1201], ["C", 0.0, 0.3333, 0.1201], ["Si", 0.1667, 0.6667, 0.1601], ["Si", 0.3333, 0.0, 0.1601], ["Si", 0.1667, 0.1667, 0.1601], ["Si", 0.3333, 0.5, 0.1601], ["Si", 0.5, 0.8333, 0.1601], ["Si", 0.5, 0.3333, 0.1601], ["Si", 0.6667, 0.6667, 0.1601], ["Si", 0.8333, 0.0, 0.1601], ["Si", 0.6667, 0.1667, 0.1601], ["Si", 0.8333, 0.5, 0.1601], ["Si", 0.0, 0.8333, 0.1601], ["Si", 0.0, 0.3333, 0.1601], ["C", 1.0, 0.5, 0.1734], ["C", 0.1667, 0.8333, 0.1734], ["C", 0.0, 0.0, 0.1734], ["C", 0.1667, 0.3333, 0.1734], ["C", 0.3333, 0.6667, 0.1734], ["C", 0.3333, 0.1667, 0.1734], ["C", 0.5, 0.5, 0.1734], ["C", 0.6667, 0.8333, 0.1734], ["C", 0.5, 1.0, 0.1734], ["C", 0.6667, 0.3333, 0.1734], ["C", 0.8333, 0.6667, 0.1734], ["C", 0.8333, 0.1667, 0.1734], ["Si", 1.0, 0.5, 0.2135], ["Si", 0.1667, 0.8333, 0.2135], ["Si", 0.0, 0.0, 0.2135], ["Si", 0.1667, 0.3333, 0.2135], ["Si", 0.3333, 0.6667, 0.2135], ["Si", 0.3333, 0.1667, 0.2135], ["Si", 0.5, 0.5, 0.2135], ["Si", 0.6667, 0.8333, 0.2135], ["Si", 0.5, 1.0, 0.2135], ["Si", 0.6667, 0.3333, 0.2135], ["Si", 0.8333, 0.6667, 0.2135], ["Si", 0.8333, 0.1667, 0.2135], ["C", 0.1667, 0.6667, 0.2269], ["C", 0.3333, 0.0, 0.2269], ["C", 0.1667, 0.1667, 0.2269], ["C", 0.3333, 0.5, 0.2269], ["C", 0.5, 0.8333, 0.2269], ["C", 0.5, 0.3333, 0.2269], ["C", 0.6667, 0.6667, 0.2269], ["C", 0.8333, 0.0, 0.2269], ["C", 0.6667, 0.1667, 0.2269], ["C", 0.8333, 0.5, 0.2269], ["C", 0.0, 0.8333, 0.2269], ["C", 0.0, 0.3333, 0.2269], ["H", 0.1667, 0.6667, 0.2496], ["H", 0.3333, 0.0, 0.2496], ["H", 0.1667, 0.1667, 0.2496], ["H", 0.3333, 0.5, 0.2496], ["H", 0.5, 0.8333, 0.2496], ["H", 0.5, 0.3333, 0.2496], ["H", 0.6667, 0.6667, 0.2496], ["H", 0.8333, 0.0, 0.2496], ["H", 0.6667, 0.1667, 0.2496], ["H", 0.8333, 0.5, 0.2496], ["H", 0.0, 0.8333, 0.2496], ["H", 0.0, 0.3333, 0.2496], ["O", 0.9888, 0.2278, 0.7722], ["Al", 0.5551, 0.5234, 0.6814], ["O", 0.3723, 0.4607, 0.8369], ["Al", 0.99, 0.8339, 0.9499], ["O", 0.4928, 0.3612, 0.6619], ["O", 0.9676, 0.1915, 0.6653], ["O", 0.5859, 0.839, 0.8353], ["O", 0.4412, 0.225, 0.7157], ["O", 0.8463, 0.4515, 0.6635], ["O", 0.82, 0.2697, 0.8976], ["O", 0.3813, 0.0594, 0.6654], ["O", 0.0076, 0.5155, 0.965], ["O", 0.7364, 0.333, 0.7193], ["O", 0.0014, 0.9965, 0.9654], ["Al", 0.3567, 0.1719, 0.7857], ["O", 0.9654, 0.9537, 0.7632], ["O", 0.348, 0.6688, 0.8701], ["Al", 0.3371, 0.5597, 0.718], ["O", 0.6581, 0.8393, 0.6169], ["Al", 0.8631, 0.6856, 0.8419], ["O", 0.8444, 0.683, 0.9658], ["O", 0.5904, 0.4818, 0.763], ["O", 0.0126, 0.684, 0.8621], ["O", 0.9934, 0.7385, 0.8109], ["O", 0.0123, 0.1531, 0.9139], ["Al", 0.9702, 0.992, 0.7251], ["Al", 0.9555, 0.227, 0.8883], ["O", 0.5157, 0.1945, 0.7656], ["O", 0.8772, 0.042, 0.8157], ["Al", 0.3739, 0.2008, 0.6809], ["O", 0.8529, 0.1746, 0.6143], ["O", 0.6578, 0.8408, 0.9663], ["Al", 0.8152, 0.4913, 0.6982], ["Ba", 0.4916, 0.6559, 0.7919], ["O", 0.4686, 0.7519, 0.7212], ["O", 0.5006, 0.5095, 0.9631], ["Al", 0.0997, 0.7934, 0.7192], ["O", 0.7951, 0.4017, 0.7925], ["O", 0.2026, 0.0323, 0.7997], ["Al", 0.4293, 0.8718, 0.6982], ["O", 0.9736, 0.7911, 0.915], ["O", 0.6763, 0.3341, 0.6145], ["O", 0.691, 0.9352, 0.7667], ["O", 0.5187, 0.0189, 0.8684], ["Ba", 0.8429, 0.8285, 0.6612], ["O", 0.1897, 0.856, 0.6173], ["Al", 0.575, 0.1863, 0.7303], ["Al", 0.6666, 0.9927, 0.951], ["Al", 0.4187, 0.1011, 0.8828], ["O", 0.2527, 0.8121, 0.7028], ["O", 0.8308, 0.6473, 0.6171], ["Al", 0.7695, 0.9317, 0.8435], ["O", 0.0878, 0.1896, 0.7208], ["O", 0.5442, 0.6534, 0.6627], ["O", 0.7281, 0.5893, 0.6931], ["O", 0.9863, 0.5013, 0.6145], ["O", 0.3164, 0.679, 0.9651], ["O", 0.8101, 0.0736, 0.8686], ["Al", 0.629, 0.3714, 0.7847], ["Ba", 0.4642, 0.651, 0.9227], ["Al", 0.6453, 0.9117, 0.7311], ["O", 0.5221, 0.0177, 0.9658], ["Al", 0.0036, 0.1771, 0.6302], ["Al", 0.6723, 0.088, 0.8912], ["O", 0.8599, 0.8392, 0.852], ["Al", 0.0653, 0.8783, 0.7827], ["Ba", 0.6909, 0.1554, 0.6576], ["O", 0.144, 0.8208, 0.9658], ["O", 0.3, 0.2653, 0.7618], ["O", 0.471, 0.4757, 0.6144], ["O", 0.202, 0.466, 0.692], ["O", 0.9852, 0.6091, 0.7115], ["Al", 0.1595, 0.6694, 0.9505], ["Al", 0.4355, 0.8385, 0.8514], ["O", 0.837, 0.1417, 0.9647], ["Al", 0.1068, 0.7865, 0.8938], ["Al", 0.0102, 0.1595, 0.9492], ["Al", 0.1261, 0.7026, 0.8309], ["O", 0.9978, 0.0189, 0.6166], ["O", 0.1457, 0.3113, 0.9655], ["Al", 0.1505, 0.2904, 0.7535], ["O", 0.495, 0.0155, 0.6145], ["O", 0.4787, 0.8614, 0.6639], ["Al", 0.3514, 0.3264, 0.6346], ["O", 0.1495, 0.676, 0.9148], ["O", 0.098, 0.3397, 0.866], ["Ba", 0.0039, 0.5099, 0.7596], ["O", 0.5289, 0.1619, 0.9138], ["O", 0.2471, 0.4835, 0.7504], ["O", 0.0422, 0.9081, 0.7052], ["O", 0.1133, 0.7996, 0.7562], ["Al", 0.4998, 0.1648, 0.9494], ["O", 0.7976, 0.9442, 0.7123], ["O", 0.3477, 0.6718, 0.6168], ["Al", 0.456, 0.3684, 0.7392], ["Al", 0.8718, 0.0387, 0.7793], ["Ba", 0.809, 0.4798, 0.9218], ["Al", 0.5034, 0.7516, 0.6392], ["Al", 0.8245, 0.4862, 0.6288], ["O", 0.3034, 0.8375, 0.8297], ["Al", 0.3443, 0.0129, 0.6303], ["O", 0.4422, 0.4754, 0.7127], ["O", 0.4827, 0.3024, 0.8098], ["O", 0.2333, 0.23, 0.6668], ["Ba", 0.1464, 0.6281, 0.6587], ["Ba", 0.8816, 0.2911, 0.8263], ["O", 0.5678, 0.0244, 0.718], ["Al", 0.12, 0.2766, 0.687], ["O", 0.3347, 0.1672, 0.615], ["O", 0.4273, 0.2526, 0.8666], ["O", 0.2385, 0.9638, 0.8853], ["O", 0.6351, 0.9547, 0.9163], ["Al", 0.2419, 0.5046, 0.851], ["O", 0.1751, 0.3194, 0.6164], ["O", 0.6872, 0.5325, 0.8429], ["O", 0.1335, 0.5409, 0.8254], ["Al", 0.4984, 0.3975, 0.8422], ["O", 0.3465, 0.1527, 0.965], ["O", 0.6549, 0.315, 0.965], ["Ba", 0.1334, 0.092, 0.8516]]}, "definitions": "The barrier for holes is the channel's valence edge less the insulator's, and that for electrons is the insulator's conduction edge less the channel's. By our own rule, the glass's valence edge passes over one filled level for every 20 anions, which in oxides usually puts it 0.2 to 0.7 eV under the highest, and with nitrogen can put it further. Its conduction edge passes over up to as many empty levels that are spread over fewer than ten atoms.", "run_times": ["r²SCAN and HSE06 on the channel's crystal (8 atoms): 8 s on 16 vCPUs (Intel Xeon).", "melt, quench and vibrations of the glass with PET-MAD, 6 runs (120 atoms): 1,482 to 2,731 s each on 4 vCPUs (AMD EPYC, Intel Xeon).", "r²SCAN relaxation of the glass in the DFT code, 6 runs (120 atoms): 84 to 347 s each on 16 vCPUs (AMD EPYC, Intel Xeon).", "levels of the glass in the DFT code, once with HSE06 and twice with dielectric-dependent PBE0, 6 runs (120 atoms): 211 to 323 s each on 16 vCPUs (AMD EPYC).", "melt and quench of the insulator on the channel with PET-MAD, 10 runs (288 atoms): 716 to 3,386 s each on 16 vCPUs (AMD EPYC, Intel Xeon).", "r²SCAN relaxation of the stack in the DFT code, 10 runs (384 atoms): 146 to 328 s each on 16 vCPUs (AMD EPYC, Intel Xeon)."]}